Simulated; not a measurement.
{"formula": "PbSb2O6", "space_group": "P-31m", "property": "refractive index and optical absorption", "method": {"name": "r²SCAN by independent particles, moved to HSE06's gap, without excitons, local fields, phonons or spin–orbit coupling", "program": "dft", "known_error": "In our tests on 54 crystals with direct gaps over 1.2 eV, it missed the refractive index measured below the gap by 3% on average, while Abbe numbers were about a quarter too high, and absorption near the edge was often only half the measured."}, "notes": ["If p, d or f levels of Pb and Sb form a band edge, spin–orbit coupling mixes them, which can shrink the spread between polarisations.", "The onsets share the error of HSE06's gap. In our tests on 31 oxides and halides of Zn, Cd, Ga, In, Ge, Sn or Sb, HSE06's gap was nearly always narrower than the measured one, by 0.55 eV on average.", "The remaining notes are on the crystal's structure and ground state.", "The gap in r²SCAN is typically 20 to 30% too narrow, by our tests.", "With spin–orbit coupling a gap in r²SCAN is usually too narrow, so it needn't be nearer the real one than the gap without."], "caution": "Some of these results are doubtful; see the notes after them.", "values": {"refractive_index_at_long_wavelengths": 1.99, "electronic_permittivity": 3.95, "refractive_index_at_589_nm": 2.04, "birefringence_at_long_wavelengths": 0.005, "birefringence_at_589_nm": 0.003, "abbe_number": 26, "onset_of_direct_absorption_at_1_per_μm_eV": 3.78, "onset_above_band_gap_eV": 0.44, "onset_of_direct_absorption_at_10_per_μm_eV": 4.71, "direct_absorption_at_589_nm_per_μm": 0, "efficiency_of_an_ideal_solar_cell_0.5_μm_thick_by_direct_absorption_percent": 0.3}, "structure": {"cell": {"a": 5.318, "c": 5.409}, "sites": [["Pb", "1a", 0, 0, 0], ["Sb", "2d", "1/3", "2/3", 0.5], ["O", "6k", 0.3792, 0, 0.2959]], "relaxed_in": "r²SCAN", "starting_structure": "a measured one from the Crystallography Open Database"}, "measured": ["The measured optical gap is 3.54 eV, taking the edge as indirect, at an unstated temperature, by diffuse reflectance, on a powder, taken here to be of the form with space group P-31m (Zhang et al., Journal of Molecular Catalysis A: Chemical, 2006).", "The measured refractive index is 1.92, for light polarised along c, with light of 589 nm, at room temperature, by immersion in liquids, on a natural crystal (Basso et al., European Journal of Mineralogy, 1996).", "The measured refractive index is 2.092, for light polarised in the basal plane, with light of 589 nm, at room temperature, by immersion in liquids, on a natural crystal (Basso et al., European Journal of Mineralogy, 1996).", "A measured optical gap includes the effect of vibrations, which usually narrow it, by as much as 1 eV in the widest gaps. The exciton's binding lowers it too, and only some calculations include that. It can lie above a calculated one where the gap is indirect or forbidden, or where it is read from a Tauc plot, which depends on the kind of transition that is assumed.", "An index that is measured with visible or near-infrared light lies above its long-wavelength limit, and the more so the nearer the light is to the gap."], "ground_state": {"method": "r²SCAN", "program": "dft", "energy_above_hull_meV_per_atom": 0, "magnetic_order": "none"}, "notes_on_the_results": {"notes": ["Every transition is moved up by 0.75 eV, which makes the least direct gap 3.75 eV, as in HSE06. The band gap in HSE06 is 3.34 eV, and without phonons nothing is absorbed between the two.", "The transition across r²SCAN's least direct gap, at A, is allowed: its Kane energy 2|p|²/m is 2.37 eV, as a mean over polarisations (0.00 across c and 7.1 along c).", "Some polarisation reaches 1 per μm at 3.75 eV, and at 4.47 eV all of them do, a spread of 0.73 eV. By axis, it is first reached at 4.47 eV across c and 3.75 eV along c.", "Up to 11 eV, the mean ε₂, smoothed, has 5 peaks, of which the lowest in energy and the most prominent are 2.6 at 5.1 eV, 3.8 at 6.8 eV, 4.1 at 7.7 eV and 4.3 at 8.6 eV.", "Spin–orbit coupling, which is left out, narrows the least direct gap by 0.13 eV, and may move the onsets by as much."]}, "run_times": {"this_property": ["HSE06 single point with band energies (9 atoms, 81 k-points, bands at 4 k-points): 16 s on 16 vCPUs (AMD EPYC).", "r²SCAN single point with independent-particle optics, 2 runs (9 atoms, 150 k-points): 7 s (1 k-point for the optics, 16 empty bands) and 7.1 min (29 empty bands) on 4 vCPUs (AMD EPYC).", "Together these used 33 vCPU-minutes."]}}